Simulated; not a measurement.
{"capacitor": "A film of polar (Pca2₁) Hf₀.₅Zr₀.₅O₂ (001), 8 cation planes thick, at the polar bulk's lattice, between NiO₂-ended LaNiO₃(001) electrodes", "model": "It's a periodic stack at 0 K, which starts as one domain with abrupt, coherent interfaces, though the search may move their outermost anions. One slab of the electrode joins the film's top to the next image's bottom, which shorts the capacitor. The cell's area is 26.4 Å², each plane has 2 of the film's cations, and the electrodes are strained onto it. The alloy is one ordered arrangement, with the same composition in every layer, so its gap can differ from a random alloy's. Unless a change is named, the film starts stoichiometric, with each face ending in half of a plane of O, one for each outermost cation. Polarisation is counted from the cubic fluorite's, with every O kept between its two planes of cations.", "method": "Plane-wave PAW DFT in VASP 6.6.1 at 520 eV, with 6 irreducible k-points, Gaussian smearing of 0.15 eV and no spin. For each face the learned potential PET-MAD proposed structures, from a basin-hopping search of the registry and the outermost atoms' places, at one orientation of the electrode. Where it found several low ones, they were ranked by three DFT steps each, in a film of 6 cation planes whose middle was held as in the bulk. The whole stack's atoms and its third cell vector were then relaxed in r²SCAN+rVV10, with PET-MAD proposing the steps. Every other method is a single point on that structure. A barrier is the distance from the Fermi level to the film's band edge, extrapolated to its outermost cations along the straight line of the electrostatic potential at its middle's atoms, whose slope is the field. In a polar (001) fluorite that line is fitted with a tail from each face, which falls to 31% a plane, so its field is the one that the middle would have without the faces' distortions. r²SCAN+rVV10's edges are those of a crystal that repeats the film's middle, on a Γ-centred mesh and without spin–orbit coupling. Each other method's edges are those, moved by its difference from r²SCAN+rVV10 in the bulk. r²SCAN+rVV10, PBEsol, LDA and RPBE, whose gaps are too small, are each self-consistent in the whole stack. The values with HSE06's edges keep r²SCAN+rVV10's potential and Fermi level in the stack. The polarisation is the Berry phase of the crystal that repeats the middle, and the displacement field adds the electrons' response to the film's field, by PBEsol's optical permittivity. A layer's offset is null where it lacks a fifth or more of the bulk's anions. A contact is a pair within 1.2 times the sum of its covalent radii, and isn't a bond where anions lie between two metals.", "known_errors": "These ideal interfaces miss our marks against measured ones, which are rough, oxidised and full of defects. Our 52 barriers with HSE06's edges are a mean of 0.6 eV (28%) off, counting three that we couldn't calculate as wholly wrong, and their changes between electrodes 0.47 eV (94%), with 71% of signs right. In GaN the Fermi level always came out too near the valence band, by up to 1.2 eV. In our own tests, HSE06 in the whole stack differed from its edges alone by a mean of 0.15 eV, and by up to 0.7 (25%). An electrode twice as thick moved two stacks' barriers by up to 0.07 eV (3%), and Quantum ESPRESSO matched VASP's PBEsol barriers to a mean of 0.01 eV (under 1%). The barriers' changes on switching also miss our mark. Eight are a mean of 0.7 eV (130%) from measured ones, which is worse than guessing no change. SrRuO₃'s screening length on BaTiO₃ is 2.1 and 3.4 times two measured ones. An electrode twice as thick moved two stacks' changes by 0.05 eV (14 and 10%). Faces of nearly the same energy can have very different barriers, and the search can miss a lower one. Between HfO₂, Hf₀.₅Zr₀.₅O₂ and ZrO₂ on one electrode, beyond the usual shift between those films, 30% of the barriers differed by over 0.25 eV (14% of their mean), and the worst by 2.5 eV, which can reverse the change on switching. So such a difference may come from the face that was found, and not from the film or electrode.", "numerical_checks": "The relaxation took 5 DFT points, and left a largest force of 0.028 eV/Å. With the faces' tails fitted, r²SCAN+rVV10's voltage across the film, as the top's barrier less the bottom's, is -0.18 V, where a plain line gives -0.40. A single point with spin ended with moments of up to 0.90 µB, on Ni, and an energy 0.962 eV a cell lower. A finer k-mesh moves PBEsol's barriers by up to 0.006 eV (0.1% of its gap), and the voltage across the film from -0.021 to -0.011 V (by 46%). Spin moves r²SCAN+rVV10's barriers by up to 0.047 eV (1.0% of its gap), and the voltage across the film from -0.177 to -0.130 V (by 26%).", "doubts": ["The electrode is strained by up to 6.2%.", "Some of these results are doubtful; see the notes after them."], "the_film's_bulk": {"lattice": "stress-free", "atoms_in_its_cell": 12, "that_cell's_r²SCAN+rVV10_edges_A": [5.245, 5.035, 5.057], "angles_deg": [90.0, 90.0, 90.0], "gaps_eV": {"r²SCAN+rVV10": 4.59, "PBEsol": 4.03, "LDA": 3.97, "RPBE": 4.14, "TASK": 5.33, "HSE06": 5.75}, "the_polar_phase's_r²SCAN+rVV10_polarisation_across_the_film_uC_per_cm2": 54.7, "its_PBEsol_optical_permittivity": 5.22}, "the_electrodes": {"crystal": "cubic perovskite LaNiO₃", "face": "NiO₂-ended LaNiO₃(001)", "r²SCAN+rVV10_bulk_a_b_c_A": [3.795, 3.795, 3.795], "principal_strains_to_fit_the_film_percent": [-2.3, -6.2], "atomic_planes": 7, "atoms_in_its_first_plane": {"O": 4, "Ni": 2}}, "on_switching": {"about": "The downward state is the upward one inverted. Each polarity has its own lowest interfaces, so these include any change in their bonding or registry, which a real electrode may not follow. The effective screening length is ε₀ times the barrier's change over the displacement field's, and is negative where that bonding outweighs the imperfect screening.", "either_electrode": {"electron_barrier_with_the_polarisation_pointing_away_less_towards_it_eV": {"r²SCAN+rVV10": 0.18, "PBEsol": 0.02, "LDA": 0.0, "RPBE": 0.05, "the_methods_agree_in_sign": "too close to tell", "PBEsol_on_a_finer_k-mesh": 0.01, "r²SCAN+rVV10_with_spin": 0.13}, "r²SCAN+rVV10_effective_screening_length_A": 0.015}}, "polarised_upwards": {"outcome": "It stays polar, with 95% of the bulk's polarisation across its middle.", "between_the_outermost_cation_planes_A": 17.67, "barriers_at_the_bottom_and_top_eV": {"HSE06's edges on r²SCAN+rVV10's line-up": {"for_electrons": [4.94, 4.76], "for_holes": [0.83, 1.0]}, "r²SCAN+rVV10": {"for_electrons": [4.52, 4.34], "for_holes": [0.09, 0.27]}, "PBEsol": {"for_electrons": [3.9, 3.88], "for_holes": [0.14, 0.16]}, "LDA": {"for_electrons": [3.84, 3.84], "for_holes": [0.15, 0.14]}, "RPBE": {"for_electrons": [4.02, 3.97], "for_holes": [0.14, 0.19]}, "PBEsol_on_a_finer_k-mesh": {"for_electrons": [3.89, 3.88], "for_holes": [0.15, 0.16]}, "r²SCAN+rVV10_with_spin": {"for_electrons": [4.52, 4.39], "for_holes": [0.09, 0.22]}}, "upward_field_in_the_film_MV_per_cm": {"r²SCAN+rVV10": -1.0, "PBEsol": -0.1, "LDA": 0.0, "RPBE": -0.3}, "r²SCAN+rVV10_in_the_middle": {"upward_polarisation_of_its_structure_at_no_field_uC_per_cm2": 52.1, "upward_displacement_field_uC_per_cm2": 51.7, "strain_across_the_film_percent": 0.0}, "r²SCAN+rVV10_cation_planes_from_the_bottom": {"height_A": [0.0, 2.55, 5.1, 7.63, 10.16, 12.69, 15.2, 17.67], "cations'_offset_above_their_layer's_anions_A": [null, 0.23, 0.27, 0.28, 0.28, 0.29, 0.31, null], "that_offset_in_the_bulk_A": [0.29, 0.29, 0.29, 0.29, 0.29, 0.29, 0.29, 0.29], "states_at_the_Fermi_level_per_eV_and_cation": [0.017, 0.0082, 0.0048, 0.0013, 0.00067, 0.00056, 0.0022, 0.016], "cations'_mean_Bader_charge_e": [2.66, 2.68, 2.67, 2.67, 2.67, 2.67, 2.68, 2.66]}, "r²SCAN+rVV10_interfaces": {"bottom": {"outermost_cations_to_the_electrode's_first_plane_A": 2.56, "that_plane's_buckling_A": 1.03, "outermost_non-metals'_heights_beyond_those_cations_A": {"O": [0.92, 0.92]}, "contacts_from_the_film_to_the_electrode": [{"pair": "O–Ni", "per_nm2": 7.6, "shortest_and_mean_A": [1.76, 1.76]}, {"pair": "Hf–O", "per_nm2": 3.8, "shortest_and_mean_A": [2.3, 2.3]}, {"pair": "Zr–O", "per_nm2": 3.8, "shortest_and_mean_A": [2.31, 2.31]}, {"pair": "Zr–Ni", "per_nm2": 7.6, "shortest_and_mean_A": [3.14, 3.36]}, {"pair": "Hf–Ni", "per_nm2": 7.6, "shortest_and_mean_A": [3.14, 3.36]}], "Bader_charge_of_the_electrode's_nearer_half_e_per_nm2": -1.16, "outermost_non-metals'_mean_Bader_charges_e": {"O": -1.04}, "search": "PET-MAD relaxed 192 structures, and DFT tried 3. In J/m² over the chosen one they had 0.00, 0.29, 0.23 in r²SCAN+rVV10, roughly, and 0.00, 0.08, 0.31 on PET-MAD."}, "top": {"outermost_cations_to_the_electrode's_first_plane_A": 1.84, "that_plane's_buckling_A": 0.71, "outermost_non-metals'_heights_beyond_those_cations_A": {"O": [0.13, 0.14]}, "contacts_from_the_film_to_the_electrode": [{"pair": "O–Ni", "per_nm2": 7.6, "shortest_and_mean_A": [1.86, 1.86]}, {"pair": "Hf–O", "per_nm2": 11.4, "shortest_and_mean_A": [2.26, 2.34]}, {"pair": "Zr–O", "per_nm2": 11.4, "shortest_and_mean_A": [2.28, 2.36]}, {"pair": "Hf–Ni", "per_nm2": 11.4, "shortest_and_mean_A": [2.89, 3.09]}, {"pair": "Zr–Ni", "per_nm2": 11.4, "shortest_and_mean_A": [2.9, 3.09]}, {"pair": "Hf–La", "per_nm2": 3.8, "shortest_and_mean_A": [4.09, 4.09]}, {"pair": "Zr–La", "per_nm2": 3.8, "shortest_and_mean_A": [4.11, 4.11]}], "Bader_charge_of_the_electrode's_nearer_half_e_per_nm2": -3.89, "outermost_non-metals'_mean_Bader_charges_e": {"O": -1.15}, "search": "Of 192 structures relaxed on PET-MAD, no other was distinct and low enough to try in DFT."}}, "r²SCAN+rVV10_structure": {"formula": "O54Zr8Hf8Ni8La6", "cell_A": [[0.002, 5.035, 0.0], [-5.245, 0.0, 0.0], [-1.089, -2.499, 34.392]], "atoms_x_y_z_A": "O -0.55 1.03 -6.87; O -3.17 1.47 -6.86; Ni -2.08 0.00 -6.68; Ni -4.70 2.50 -6.67; O -1.00 3.53 -6.55; O -3.63 4.00 -6.54; La -2.22 2.56 -4.64; La -4.84 4.99 -4.64; O -2.08 0.25 -4.56; O -4.71 2.26 -4.56; O -0.86 3.63 -3.08; O -3.49 3.92 -3.08; Ni -2.03 4.99 -2.54; Ni -4.65 2.56 -2.54; O -3.03 1.60 -2.08; O -0.41 0.91 -2.05; O -4.64 3.26 -0.92; O -2.01 4.31 -0.92; Zr -2.82 2.59 0.00; Hf -0.20 4.95 0.00; O -1.76 1.08 0.86; O -4.39 1.43 0.87; O -3.84 3.92 1.26; O -1.19 3.63 1.26; Zr -2.49 4.99 2.55; Hf -5.11 2.59 2.55; O -3.37 1.62 3.32; O -0.74 0.95 3.34; O -4.09 3.97 3.80; O -1.45 3.61 3.80; Hf -0.20 4.95 5.09; Zr -2.82 2.61 5.10; O -1.95 0.91 5.81; O -4.58 1.60 5.83; O -3.88 3.98 6.35; O -1.24 3.59 6.35; Hf -5.10 2.62 7.62; Zr -2.48 4.97 7.63; O -3.34 1.65 8.32; O -0.72 0.93 8.35; O -4.06 3.99 8.89; O -1.41 3.60 8.89; Zr -2.82 2.61 10.16; Hf -0.20 4.96 10.16; O -1.97 0.89 10.84; O -4.59 1.63 10.86; O -3.89 3.99 11.43; O -1.24 3.58 11.43; Hf -5.09 2.62 12.68; Zr -2.47 4.96 12.69; O -3.31 1.68 13.33; O -0.68 0.89 13.35; O -4.04 4.01 13.97; O -1.39 3.57 13.97; Zr -2.83 2.61 15.20; Hf -0.21 4.96 15.20; O -2.06 0.78 15.72; O -4.68 1.74 15.75; O -3.95 4.04 16.51; O -1.30 3.54 16.51; Zr -2.47 4.95 17.67; Hf -5.08 2.62 17.67; O -3.08 1.93 17.80; O -0.46 0.63 17.81; O -1.32 3.51 19.13; O -3.96 4.04 19.13; Ni -0.29 0.07 19.57; Ni -2.90 2.47 19.57; O -1.95 0.90 19.83; O -4.56 1.63 19.83; O -0.29 4.86 21.48; O -2.91 2.72 21.48; La -0.42 2.50 21.72; La -3.05 0.03 21.73; O -1.55 1.48 23.58; O -4.17 1.05 23.58; Ni -0.45 0.01 23.75; Ni -3.07 2.53 23.75; O -4.62 3.54 23.75; O -2.00 4.03 23.78; La -0.47 2.55 25.73; La -3.09 5.03 25.73; O -0.50 0.11 25.74; O -3.13 2.44 25.74"}}, "notes_on_the_results": {"doubts": ["In this stack, the bottom electrode's plane 1, counted from the film, rearranged, with atoms 0.5 Å (rms) from its crystal's sites.", "In this stack, the top electrode's plane 1, counted from the film, rearranged, with atoms 0.5 Å (rms) from its crystal's sites.", "In this stack, in r²SCAN+rVV10 a band edge at a face is within 0.3 eV of the Fermi level or past it, so carriers may spill into the film and screen it more than they would with the true gap."]}, "run_times": ["r²SCAN+rVV10 relaxation of the film's bulk crystal in VASP (12 atoms): 974 s on 32 vCPUs (AMD EPYC).", "r²SCAN+rVV10, PBEsol, LDA, RPBE, TASK band edges of the film's bulk crystal in VASP (12 atoms): 110 s on 32 vCPUs (AMD EPYC).", "HSE06 band edges of the film's bulk crystal in VASP (12 atoms): 2,856 s on 32 vCPUs (AMD EPYC).", "r²SCAN+rVV10 Berry phases and PBEsol optical permittivity of the film's bulk crystal in VASP (12 atoms): 1,084 s on 32 vCPUs (AMD EPYC).", "r²SCAN+rVV10 relaxation of an electrode's bulk crystal in VASP (5 atoms): 540 s on 16 vCPUs (AMD EPYC).", "search for an interface's structure with the learned potential PET-MAD, 2 runs (60 atoms): 358 to 455 s each on 32 vCPUs (Intel Xeon).", "first relaxation of a capacitor with the learned potential PET-MAD, 4 runs (72 to 84 atoms): 15 to 21 s each on 8 vCPUs (AMD EPYC).", "r²SCAN+rVV10 relaxation of a capacitor in VASP, with steps from PET-MAD, 4 runs (72 to 84 atoms): 1,041 to 2,317 s each on 32 vCPUs (AMD EPYC, Intel Xeon).", "r²SCAN+rVV10 single point of a capacitor in VASP, with Bader charges by critic2 (84 atoms): 610 s on 32 vCPUs (Intel Xeon).", "PBEsol, LDA, RPBE single points of a capacitor in VASP (84 atoms): 551 s on 32 vCPUs (AMD EPYC).", "PBEsol single point of a capacitor in VASP (84 atoms): 640 s on 32 vCPUs (Intel Xeon).", "r²SCAN+rVV10 single point of a capacitor with spin in VASP (84 atoms): 1,219 s on 32 vCPUs (AMD EPYC).", "single points of a capacitor in VASP, with no result: 798 s on 32 vCPUs (AMD EPYC).", "r²SCAN+rVV10 band edges and Berry phase of a crystal that repeats the film's middle in VASP (12 atoms): 92 s on 32 vCPUs (AMD EPYC)."]}